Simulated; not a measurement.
{"formula": "Pt2Sc2O7", "space_group": "Fd-3m", "property": "vacancy", "of": {"defect": "O vacancy", "site": ["O", "48f", 0.3486, 0.125, 0.125], "charge": 0}, "method": {"name": "r²SCAN supercell, relaxed in a fixed cell", "program": "dft", "known_error": "In 25 pure metals the vacancy's energy was 0.3 eV from the measured one on average and up to 1.1 eV off, and O's in twelve oxides 0.8 eV and up to 1.9; no alloy or metallic compound was checked, and of magnetic compounds only two oxides, whose O vacancies were 0.3 and 0.9 eV too high."}, "notes": ["It is in a supercell of 132 atoms that repeats every 12.1 Å.", "In the compound the chemical potential of O is at most its element's, and wherever it is lower, the vacancy costs less by as much.", "Only the neutral defect was calculated, though in a crystal with a gap a charged one may cost less.", "An element's sites are numbered in the order in which the structure lists them.", "The values leave out spin–orbit coupling.", "The remaining notes are on the crystal's structure and ground state.", "In our tests on compounds of Rh, Ir, Pd, Pt or Au with oxygen or a halogen, the gap in r²SCAN was typically 30 to 50% narrower than HSE06's, which may itself be too wide."], "values": {"formation_energy_with_its_atom_put_in_its_element_eV": 2.56, "the_same_with_no_atom_moved_eV": 3.64, "element_as": "O₂ molecules", "change_of_net_moment_muB": 0.0}, "structure": {"origin_choice": 2, "cell": {"a": 9.86}, "sites": [["Pt", "16c", 0, 0, 0], ["Sc", "16d", 0.5, 0.5, 0.5], ["O", "8b", 0.375, 0.375, 0.375], ["O", "48f", 0.3486, 0.125, 0.125]], "relaxed_in": "r²SCAN", "starting_structure": "a calculated one from the Materials Project"}, "ground_state": {"method": "r²SCAN", "program": "dft", "energy_above_hull_meV_per_atom": 0, "magnetic_order": "none"}, "notes_on_the_results": {"notes": ["Of the sites that DFT relaxed, the cheapest is O2.", "Relaxing moves the nearest atoms: 2 Pt by 0.22 Å inwards; 2 Sc by 0.17 Å outwards. The only distance that shortens by 0.4 Å or more, to under 3.6 Å, is Pt–Pt, from 3.49 to 2.99 Å.", "The crystal's gap in r²SCAN is 2.18 eV, and the vacancy leaves 2.0 empty states in it, about 1.7 eV above the valence band. Its filled levels lie in the valence band or near it, so any electrons that it frees lie that low, which doesn't rule out a deep donor.", "A learned potential (PET-OMat) gave DFT its first guess, and found no other low minimum by pushing the atoms around this vacancy. A further site was relaxed only with that potential, which puts O1 higher, though it can misrank them."]}, "run_times": {"this_property": ["The learned potential PET-OMat, relaxations of a supercell with a vacancy (131 atoms, 2 defect positions): 75 s on 16 vCPUs (Intel Xeon).", "r²SCAN relaxation in a fixed cell, 2 runs (5 k-points): 23 s (132 atoms, 5 steps) and 28 s (131 atoms, 6 steps) on 16 vCPUs (AMD EPYC).", "r²SCAN single point, 4 runs (131 atoms): from 42 s (5 k-points) to 2.5 min (18 k-points) on 16 vCPUs (Intel Xeon), summing to 5.5 min.", "r²SCAN single point, 2 runs (22 atoms): 21 s (30 k-points) and 45 s (108 k-points) on 4 vCPUs (Intel Xeon).", "Together these used 2.1 vCPU-hours.", "Its runs, timed or not, include those on the perfect crystal, but not any shared ones behind its element's energy."]}}